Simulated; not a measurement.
{"formula": "Mg2GeI6", "space_group": "P-31m", "property": "lattice thermal conductivity", "of": {"temperature_K": 300}, "method": {"name": "the phonons' Boltzmann equation with three-phonon, four-phonon and isotope scattering, and wave-like tunnelling between branches, on forces from r²SCAN+rVV10", "program": "The DFT code, phono3py 4.13 and FourPhonon 1.3, with our own scripts for the force constants", "known_error": "In our test of r²SCAN+rVV10 near 300 K on 14 crystals of layers or chains, and none of molecules, it was typically a factor of 1.4 from the measured value, and mostly too high."}, "notes": ["The crystal is taken as perfectly ordered, and any mixing of its elements on one kind of site, as in a solid solution, would usually lower the conductivity, and greatly if their masses differ widely.", "The conductivity is a mean over directions, for the perfect lattice as it is at 0 K, whether or not that survives to this temperature.", "The force constants were fitted to the forces in 100 randomly displaced supercells, with Born charges found by perturbation theory with r²SCAN.", "Across weak bonds the value is the least sure: in three layered crystals, other random supercells moved it by 11 to 24%, and the ratio of the best direction to the worst by up to 37%.", "The strongest bonds set the cubic forces' share, which says little of a loosely held atom.", "The carriers' medians are weighted by the heat that each mode carries, and that of the free path needn't be the product of the other two. These medians follow whichever modes still carry the heat, so more scattering can raise them.", "The carriers' speed along a direction is only its part that way, and the figures that name no direction are of the mean.", "Branches are counted from the lowest at each wavevector.", "The phonons' mesh has 1,331 wavevectors, and a listed mode's share of the heat is that of all its equivalent wavevectors together. The modes nearest Γ also stand for the longer waves that the mesh misses, so their shares, and those of the lowest frequencies, depend on the mesh.", "Tunnelling between branches is in the conductivity, and is left out of the shares of the heat and of the medians.", "Wavevectors q are in the reciprocal axes of the conventional cell.", "The values leave out spin–orbit coupling.", "The remaining notes are on the crystal's structure and ground state.", "The gap of a halide in r²SCAN+rVV10 is typically 25 to 35% too narrow, by our tests."], "caution": "Some of these results are doubtful; see the notes after them.", "values": {"conductivity_W_per_m_K": 1.6, "conductivity_by_axis_W_per_m_K": {"a": 2.1, "b": 2.1, "c": 0.59}, "isotopically_pure_conductivity_W_per_m_K": 1.6, "conductivity_in_100_nm_grains_W_per_m_K": 1.2, "conductivity_by_axis_within_one_100_nm_grain_W_per_m_K": {"a": 1.6, "b": 1.6, "c": 0.41}, "frequency_below_which_heat_is_carried_in_100_nm_grains_cm-1": {"50%": 35, "90%": 66}, "percent_of_heat_by_the_lowest_three_branches_in_100_nm_grains": 70, "lattice_thermal_diffusivity_mm2_per_s": 1.4, "isochoric_heat_capacity_MJ_per_m3_K": 1.16, "heat_carriers": {"median_free_path_nm": 22, "median_speed_km_per_s": 1.6, "median_lifetime_ps": 11, "percent_of_heat_capacity_that_carries_half_the_heat": 1.9}, "heat_carriers_along_the_best_direction": {"median_speed_km_per_s": 1.4, "median_lifetime_ps": 9.9, "percent_of_heat_capacity_that_carries_half_the_heat": 1.3}, "heat_carriers_along_the_worst_direction": {"median_speed_km_per_s": 1.1, "median_lifetime_ps": 26, "percent_of_heat_capacity_that_carries_half_the_heat": 0.3}, "frequency_below_which_heat_is_carried_cm-1": {"50%": 29, "90%": 61}, "percent_of_heat_by_frequency_cm-1": {"0 to 10": 8, "10 to 20": 25, "20 to 30": 20, "30 to 40": 14, "40 to 50": 11, "50 to 60": 12, "60 to 70": 5, "70 to 80": 2, "over 80": 4}, "percent_of_heat_by_branch": {"1": 23, "2": 25, "3": 29, "4": 8, "5": 3, "6": 3, "7 to 27": 10}, "modes_that_carry_the_most_heat": [{"branch": 3, "at": "q = (1/11, 0, 0)", "equivalent_wavevectors": 6, "frequency_cm-1": 15, "speed_km_per_s": 3.1, "lifetime_ps": 62, "percent_of_heat": 4.7}, {"branch": 3, "at": "q = (1/11, 0, 1/11)", "equivalent_wavevectors": 12, "frequency_cm-1": 16, "speed_km_per_s": 2.8, "lifetime_ps": 38, "percent_of_heat": 4.1}, {"branch": 2, "at": "q = (1/11, 0, 1/11)", "equivalent_wavevectors": 12, "frequency_cm-1": 10, "speed_km_per_s": 1.9, "lifetime_ps": 59, "percent_of_heat": 2.7}, {"branch": 1, "at": "q = (1/11, 0, 1/11)", "equivalent_wavevectors": 12, "frequency_cm-1": 10, "speed_km_per_s": 1.6, "lifetime_ps": 73, "percent_of_heat": 2.5}, {"branch": 2, "at": "q = (1/11, 0, 0)", "equivalent_wavevectors": 6, "frequency_cm-1": 9, "speed_km_per_s": 1.9, "lifetime_ps": 72, "percent_of_heat": 2.1}, {"branch": 3, "at": "q = (0, 0, 1/11)", "equivalent_wavevectors": 2, "frequency_cm-1": 9, "speed_km_per_s": 2.1, "lifetime_ps": 120, "percent_of_heat": 1.4}, {"branch": 1, "at": "q = (1/11, 0, 2/11)", "equivalent_wavevectors": 12, "frequency_cm-1": 13, "speed_km_per_s": 1.6, "lifetime_ps": 40, "percent_of_heat": 1.1}, {"branch": 3, "at": "q = (2/11, 0, 1/11)", "equivalent_wavevectors": 12, "frequency_cm-1": 30, "speed_km_per_s": 2.9, "lifetime_ps": 12, "percent_of_heat": 1.0}], "heat_capacity_weighted_anharmonic_linewidth_percent_of_frequency": 5.8, "cubic_forces_at_classical_thermal_displacements_percent_of_harmonic": 23, "four_phonon_percent_of_heat_carrying_phonons_scattering": 9, "tunnelling_percent_of_conductivity": 8}, "structure": {"cell": {"a": 7.251, "c": 6.878}, "sites": [["Mg", "2c", "1/3", "2/3", 0], ["Ge", "1a", 0, 0, 0], ["I", "6k", 0.3407, 0, 0.2454]], "relaxed_in": "r²SCAN+rVV10", "starting_structure": "a calculated one from the Alexandria database"}, "ground_state": {"method": "r²SCAN+rVV10", "program": "dft", "energy_above_hull_meV_per_atom": 2, "magnetic_order": "none"}, "notes_on_the_results": {"notes": ["The conductivity would be 10% higher without four-phonon scattering, and 3% lower in the relaxation-time approximation.", "Our own correction for the longest sound waves, which phono3py's mesh samples poorly, gives 7% of the conductivity.", "The grains' walls are taken to scatter every phonon. The conductivity in grains includes 0.13 W/(m K) of tunnelling, which was calculated again with the walls' scattering added to the modes' widths. The values by axis within one grain include tunnelling.", "Tunnelling isn't calculated again for the mean values without four-phonon scattering and with one isotope of each element, but is held at 0.13 W/(m K).", "By the fitted force constants, the lowest optical mode at Γ is 52 cm⁻¹, moving the atoms mostly perpendicular to c, with 83% of its kinetic energy on I and 14% on Ge; and the lowest mode of the waves that double the cell, at A, is 18 cm⁻¹, moving the atoms mostly perpendicular to c, with 85% of its kinetic energy on I. Under 40 cm⁻¹ the fit can be off by tens of cm⁻¹, and can hide a weak instability. A mode can be low because its atoms are heavy, so these shares needn't show which atom is held most loosely.", "At 300 K its phonons are strongly damped. Heat then also shifts their frequencies, which is left out, and can change the value by a third or more.", "A separate calculation of its harmonic spectrum, by frozen waves, found no imaginary mode at its own wavevectors."]}, "run_times": {"this_property": ["Drawing of randomly displaced supercells: 1 s on 4 vCPUs (AMD EPYC).", "r²SCAN+rVV10 single point, 40 runs: from 16 s (27 atoms, 2 k-points) to 47 s (45 atoms, 2 k-points) on 4 vCPUs (Intel Xeon), summing to 19 min.", "r²SCAN+rVV10 single point, 64 runs: from 5 s (36 atoms, 4 k-points) to 26 s (45 atoms, 2×2×2 k-mesh) on 16 vCPUs, summing to 14 min.", "r²SCAN DFPT permittivity and Born charges with their ground state (9 atoms, 4×4×4 k-mesh, further k-points of its own for the field's response): 18 s on 16 vCPUs (Intel Xeon).", "phono3py and FourPhonon, phonon Boltzmann transport with three-phonon scattering and randomly sampled four-phonon processes, after a fit of force constants to given forces (9 atoms, 1,331 three-phonon q-points): 4.1 min on 16 vCPUs (Intel Xeon).", "Together these used 6.3 vCPU-hours."]}}